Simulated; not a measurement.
{"series": "on several surfaces: first HCl dissociates at a bond to H; and in this step the two parts join again and leave", "what_changes": "the surface", "about": "These values are gathered from the members' own records, and the series may have further members that aren't given here. A pair of members is compared in the methods that have both. The methods disagree on it if two put it in opposite orders, each by more than any stated margin, and it's otherwise too close to tell if one is within that margin. Signs are counted likewise. A percentage is null where the mean size is within the margin. Agreement between methods doesn't show that they're right.", "quantities": [{"quantity": "the barrier from the lowest earlier minimum on the surface to the saddle, in eV", "methods_and_checks": [{"for": ["bare Al(111)", "bare Cu(111)", "bare Ir(111)", "bare Mo(110)", "bare Pt(111)", "bare Ru(0001)", "bare Ta(110)", "bare W(110)"], "about": "Plane-wave PAW DFT on slabs in the DFT code, with no zero-point terms. A learned potential proposed the structures, r²SCAN+rVV10 converged them, and any other method is a single point on those. Too few measurements were found to check this sort of step. Against the barrier to H₂'s desorption from Cu(111), derived from experiments, r²SCAN+rVV10 was 0.10 eV too high (11% of its size). On the same structures the error was 0.01 eV (1%) in rev-vdW-DF2, 0.01 eV (1%) in RPBE. RPBE has no dispersion term, so can put a state that dispersion binds, as it does a large adsorbed molecule, far too high. The methods' agreement is therefore also counted without it."}, {"for": ["bare Co(0001)", "bare Rh(111)"], "about": "Plane-wave PAW DFT on slabs in the DFT code, with no zero-point terms. A learned potential proposed the structures, r²SCAN+rVV10 converged them, and any other method is a single point on those. Too few measurements were found to check this sort of step. Against the barrier to H₂'s desorption from Cu(111), derived from experiments, r²SCAN+rVV10 was 0.10 eV too high (11% of its size). On the same structures the error was 0.01 eV (1%) in rev-vdW-DF2, 0.01 eV (1%) in RPBE. The methods' agreement is therefore also counted without them."}], "members": [{"member": "bare Al(111)", "r²SCAN+rVV10": 1.22, "rev-vdW-DF2": 1.16, "RPBE": 1.09}, {"member": "bare Co(0001)", "r²SCAN+rVV10": 2.03, "rev-vdW-DF2": 1.77, "RPBE": 1.48}, {"member": "bare Cu(111)", "r²SCAN+rVV10": 1.57, "rev-vdW-DF2": 1.29, "RPBE": 1.14}, {"member": "bare Ir(111)", "r²SCAN+rVV10": 1.25, "rev-vdW-DF2": 1.07, "RPBE": 0.9}, {"member": "bare Mo(110)", "note": "The path rises with no saddle."}, {"member": "bare Pt(111)", "note": "Its own record lists a doubt.", "r²SCAN+rVV10": 0.94, "rev-vdW-DF2": 0.68, "RPBE": 0.43}, {"member": "bare Rh(111)", "note": "Its own record lists a doubt.", "r²SCAN+rVV10": 1.69, "rev-vdW-DF2": 1.5, "RPBE": 1.27}, {"member": "bare Ru(0001)", "r²SCAN+rVV10": 2.17, "rev-vdW-DF2": 1.99, "RPBE": 1.79}, {"member": "bare Ta(110)", "note": "The path rises with no saddle."}, {"member": "bare W(110)", "note": "On a finer k-mesh, r²SCAN+rVV10 gives 2.56 eV.", "r²SCAN+rVV10": 2.63, "rev-vdW-DF2": 2.36, "RPBE": 2.15}], "agreement": {"margin": 0.03, "rev-vdW-DF2 against r²SCAN+rVV10": {"on_each_member's_sign": {"agree": 8, "disagree": 0}, "on_each_pair's_order": {"agree": 27, "disagree": 0, "too_close_to_tell": 1}, "mean_difference": -0.21, "mean_absolute_difference_as_percent_of_the_mean_size": 12.4, "mean_absolute_difference_in_changes_between_members_as_percent_of_their_mean_size": 12.1}, "RPBE against r²SCAN+rVV10": {"on_each_member's_sign": {"agree": 8, "disagree": 0}, "on_each_pair's_order": {"agree": 27, "disagree": 0, "too_close_to_tell": 1}, "mean_difference": -0.406, "mean_absolute_difference_as_percent_of_the_mean_size": 24.1, "mean_absolute_difference_in_changes_between_members_as_percent_of_their_mean_size": 21.3}}}, {"quantity": "the largest rise on the whole way from the reactants to the products, any desorption included, in eV", "methods_and_checks": [{"for": ["bare Al(111)", "bare Cu(111)", "bare Ir(111)", "bare Mo(110)", "bare Pt(111)", "bare Ru(0001)", "bare Ta(110)", "bare W(110)"], "about": "Plane-wave PAW DFT on slabs in the DFT code, with no zero-point terms. A learned potential proposed the structures, r²SCAN+rVV10 converged them, and any other method is a single point on those. Too few measurements were found to check this sort of step. Against the barrier to H₂'s desorption from Cu(111), derived from experiments, r²SCAN+rVV10 was 0.10 eV too high (11% of its size). On the same structures the error was 0.01 eV (1%) in rev-vdW-DF2, 0.01 eV (1%) in RPBE. RPBE has no dispersion term, so can put a state that dispersion binds, as it does a large adsorbed molecule, far too high. The methods' agreement is therefore also counted without it."}, {"for": ["bare Co(0001)", "bare Rh(111)"], "about": "Plane-wave PAW DFT on slabs in the DFT code, with no zero-point terms. A learned potential proposed the structures, r²SCAN+rVV10 converged them, and any other method is a single point on those. Too few measurements were found to check this sort of step. Against the barrier to H₂'s desorption from Cu(111), derived from experiments, r²SCAN+rVV10 was 0.10 eV too high (11% of its size). On the same structures the error was 0.01 eV (1%) in rev-vdW-DF2, 0.01 eV (1%) in RPBE. The methods' agreement is therefore also counted without them."}], "members": [{"member": "bare Al(111)", "r²SCAN+rVV10": 1.22, "rev-vdW-DF2": 1.16, "RPBE": 1.09}, {"member": "bare Co(0001)", "r²SCAN+rVV10": 2.3, "rev-vdW-DF2": 1.98, "RPBE": 1.51}, {"member": "bare Cu(111)", "r²SCAN+rVV10": 1.67, "rev-vdW-DF2": 1.29, "RPBE": 1.14}, {"member": "bare Ir(111)", "r²SCAN+rVV10": 1.55, "rev-vdW-DF2": 1.26, "RPBE": 0.9}, {"member": "bare Mo(110)", "note": "No saddle was found.", "r²SCAN+rVV10": 3.11, "rev-vdW-DF2": 2.84, "RPBE": 2.19}, {"member": "bare Pt(111)", "note": "Its own record lists a doubt.", "r²SCAN+rVV10": 1.29, "rev-vdW-DF2": 0.93, "RPBE": 0.43}, {"member": "bare Rh(111)", "note": "Its own record lists a doubt.", "r²SCAN+rVV10": 2.12, "rev-vdW-DF2": 1.82, "RPBE": 1.27}, {"member": "bare Ru(0001)", "r²SCAN+rVV10": 2.62, "rev-vdW-DF2": 2.34, "RPBE": 1.79}, {"member": "bare Ta(110)", "note": "No saddle was found. Its own record lists a doubt.", "r²SCAN+rVV10": 3.97, "rev-vdW-DF2": 3.46, "RPBE": 2.87}, {"member": "bare W(110)", "note": "On a finer k-mesh, r²SCAN+rVV10 gives 2.97 eV.", "r²SCAN+rVV10": 3.04, "rev-vdW-DF2": 2.69, "RPBE": 2.15}], "agreement": {"margin": 0.03, "rev-vdW-DF2 against r²SCAN+rVV10": {"on_each_member's_sign": {"agree": 10, "disagree": 0}, "on_each_pair's_order": {"agree": 43, "disagree": 1, "too_close_to_tell": 1}, "mean_difference": -0.312, "mean_absolute_difference_as_percent_of_the_mean_size": 13.6, "mean_absolute_difference_in_changes_between_members_as_percent_of_their_mean_size": 11.3}, "RPBE against r²SCAN+rVV10": {"on_each_member's_sign": {"agree": 10, "disagree": 0}, "on_each_pair's_order": {"agree": 43, "disagree": 2}, "mean_difference": -0.755, "mean_absolute_difference_as_percent_of_the_mean_size": 33.0, "mean_absolute_difference_in_changes_between_members_as_percent_of_their_mean_size": 26.9}}}, {"quantity": "the reaction energy, in eV", "methods_and_checks": [{"for": ["bare Al(111)", "bare Cu(111)", "bare Ir(111)", "bare Mo(110)", "bare Pt(111)", "bare Ru(0001)", "bare Ta(110)", "bare W(110)"], "about": "Plane-wave PAW DFT on slabs in the DFT code, with no zero-point terms. A learned potential proposed the structures, r²SCAN+rVV10 converged them, and any other method is a single point on those. Too few measurements were found to check this sort of step. Against the barrier to H₂'s desorption from Cu(111), derived from experiments, r²SCAN+rVV10 was 0.10 eV too high (11% of its size). On the same structures the error was 0.01 eV (1%) in rev-vdW-DF2, 0.01 eV (1%) in RPBE. RPBE has no dispersion term, so can put a state that dispersion binds, as it does a large adsorbed molecule, far too high. The methods' agreement is therefore also counted without it."}, {"for": ["bare Co(0001)", "bare Rh(111)"], "about": "Plane-wave PAW DFT on slabs in the DFT code, with no zero-point terms. A learned potential proposed the structures, r²SCAN+rVV10 converged them, and any other method is a single point on those. Too few measurements were found to check this sort of step. Against the barrier to H₂'s desorption from Cu(111), derived from experiments, r²SCAN+rVV10 was 0.10 eV too high (11% of its size). On the same structures the error was 0.01 eV (1%) in rev-vdW-DF2, 0.01 eV (1%) in RPBE. The methods' agreement is therefore also counted without them."}], "members": [{"member": "bare Al(111)", "r²SCAN+rVV10": 1.16, "rev-vdW-DF2": 1.14, "RPBE": 0.7}, {"member": "bare Co(0001)", "r²SCAN+rVV10": 2.3, "rev-vdW-DF2": 1.98, "RPBE": 1.32}, {"member": "bare Cu(111)", "r²SCAN+rVV10": 1.67, "rev-vdW-DF2": 1.23, "RPBE": 0.61}, {"member": "bare Ir(111)", "r²SCAN+rVV10": 1.55, "rev-vdW-DF2": 1.26, "RPBE": 0.56}, {"member": "bare Mo(110)", "r²SCAN+rVV10": 3.11, "rev-vdW-DF2": 2.84, "RPBE": 2.19}, {"member": "bare Pt(111)", "note": "Its own record lists a doubt.", "r²SCAN+rVV10": 1.26, "rev-vdW-DF2": 0.9, "RPBE": 0.15}, {"member": "bare Rh(111)", "note": "Its own record lists a doubt.", "r²SCAN+rVV10": 2.12, "rev-vdW-DF2": 1.82, "RPBE": 1.08}, {"member": "bare Ru(0001)", "r²SCAN+rVV10": 2.62, "rev-vdW-DF2": 2.34, "RPBE": 1.63}, {"member": "bare Ta(110)", "note": "Its own record lists a doubt.", "r²SCAN+rVV10": 3.97, "rev-vdW-DF2": 3.46, "RPBE": 2.87}, {"member": "bare W(110)", "note": "On a finer k-mesh, r²SCAN+rVV10 gives 2.97 eV.", "r²SCAN+rVV10": 3.04, "rev-vdW-DF2": 2.69, "RPBE": 2.05}], "agreement": {"margin": 0.03, "rev-vdW-DF2 against r²SCAN+rVV10": {"on_each_member's_sign": {"agree": 10, "disagree": 0}, "on_each_pair's_order": {"agree": 43, "disagree": 1, "too_close_to_tell": 1}, "mean_difference": -0.314, "mean_absolute_difference_as_percent_of_the_mean_size": 13.8, "mean_absolute_difference_in_changes_between_members_as_percent_of_their_mean_size": 12.7}, "RPBE against r²SCAN+rVV10": {"on_each_member's_sign": {"agree": 10, "disagree": 0}, "on_each_pair's_order": {"agree": 42, "disagree": 3}, "mean_difference": -0.964, "mean_absolute_difference_as_percent_of_the_mean_size": 42.3, "mean_absolute_difference_in_changes_between_members_as_percent_of_their_mean_size": 15.7}}}]}